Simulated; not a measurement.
{"formula": "Ba2LuRuO6", "space_group": "Fm-3m", "property": "effective masses", "method": {"name": "r²SCAN without spin–orbit coupling or phonons, as the bare bands' conductivity masses, averaged over each edge's carriers at 300 K", "program": "The DFT code and BoltzTraP2 26.3.1", "known_error": "We have no test on magnets or on bands as narrow as its holes', whose masses depend strongly on the functional, and whose real carriers often hop as small polarons."}, "notes": ["The distance to the next band is the least at one k-point, among the states within 0.1 eV of the edge.", "The masses are averaged over magnetic domains.", "r²SCAN puts lutetium's filled 4f level too high, so it may form the valence top here or mix into it, where a real crystal's doesn't.", "The moments are held in their order, which a real crystal may have lost at 300 K. Another order, even of nearly the same energy, can halve or double a heavy mass.", "The remaining notes are on the crystal's structure and ground state.", "r²SCAN can choose the wrong magnetic order, or give one to a crystal that really has none."], "caution": "Some of these results are doubtful; see the notes after them.", "values": {"electron_mass_mₑ": 0.82, "electron_density_of_states_mass_mₑ": 1.5, "effective_density_of_conduction_states_at_300_K_per_cm3": 4.4e+19, "distance_to_the_next_conduction_band_of_its_spin_eV": 0.51, "hole_mass_mₑ": 3.2, "hole_density_of_states_mass_mₑ": 3.9, "effective_density_of_valence_states_at_300_K_per_cm3": 1.9e+20, "distance_to_the_next_valence_band_of_its_spin_eV": 0.23}, "structure": {"cell": {"a": 8.281}, "sites": [["Ba", "8c", 0.25, 0.25, 0.25], ["Lu", "4a", 0, 0, 0], ["Ru", "4b", 0.5, 0.5, 0.5], ["O", "24e", 0.2633, 0, 0]], "relaxed_in": "r²SCAN", "starting_structure": "a measured one from the Crystallography Open Database"}, "ground_state": {"method": "r²SCAN", "program": "dft", "energy_above_hull_meV_per_atom": 0, "magnetic_order": "antiferromagnetic"}, "notes_on_the_results": {"notes": ["The gap of these bands, 0.91 eV, is well under HSE06's, 2.18, so their edges may be other states than the real ones, or have other shapes.", "The magnetic cell is twice as large as the crystal's primitive cell. That folds the bands, so the next band can be the same one, brought from another wavevector.", "The remaining notes are on the crystal's structure and ground state.", "Without a U, the gap in r²SCAN of a compound with moments on an open d shell can be several times too narrow.", "The ground state leaves out spin–orbit coupling, which is strong on Ru, and can change or remove the moments, and with them the order and any gap."]}, "run_times": {"this_property": ["r²SCAN single point with band energies, 5 runs (20 atoms, 150 k-points, spin-polarised): from 19 s (bands at 30 k-points) to 46 s (bands at 320 k-points) on 16 vCPUs (AMD EPYC), summing to 3.0 min.", "BoltzTraP2, band interpolation and Boltzmann transport (20 atoms, 8 bands, 361 irreducible k-points): 5 s on 4 vCPUs (Intel Xeon).", "Together these used 48 vCPU-minutes."]}}